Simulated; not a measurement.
{"formula": "Ru6Ga5Al", "space_group": "Cmmm", "property": "Mössbauer parameters", "of": {"nucleus": "99Ru"}, "method": {"name": "r²SCAN", "program": "dft", "known_error": "In our tests its isomer shifts missed 11 measured ones by 0.06 mm/s on average, of a range of 1.9."}, "notes": ["The parameters are for atoms at rest. Velocities are for the γ ray of 89.4 keV. A site's number counts its element's sites in the structure's order.", "The isomer shift is against Ru metal, from the density at the nucleus by a straight line that is fitted to the measured shifts of 11 sites. Four of those are complex ions, which we calculated in salts of our own choice. We haven't compared this nucleus's calculated couplings with measured ones."], "caution": "Some of these results are doubtful; see the notes after them.", "structure": {"cell": {"a": 4.238, "b": 12.716, "c": 5.984}, "sites": [["Ru", "4k", 0, 0, 0.248], ["Ru", "8n", 0, 0.3327, 0.2508], ["Ga", "2b", 0.5, 0, 0], ["Ga", "4i", 0, 0.1666, 0], ["Ga", "4j", 0, 0.1645, 0.5], ["Al", "2c", 0.5, 0, 0.5]], "relaxed_in": "r²SCAN", "starting_structure": "a calculated one from the Alexandria database"}, "values": {"sites": {"Ru1": {"isomer_shift_mm_per_s": -0.54, "quadrupole_coupling_mm_per_s": null}, "Ru2": {"isomer_shift_mm_per_s": -0.55, "quadrupole_coupling_mm_per_s": null}}, "mean_isomer_shift_mm_per_s": -0.55}, "ground_state": {"method": "r²SCAN", "program": "dft", "energy_above_hull_meV_per_atom": 2, "magnetic_order": "none"}, "notes_on_the_results": {"notes": ["At Ru1 the quadrupole coupling comes out as 0.04 mm/s in size. That isn't given as a value, since a coarser mesh of k-points changes it by 0.03 mm/s.", "At Ru2 the quadrupole coupling comes out as 0.07 mm/s in size. That isn't given as a value, since a coarser mesh of k-points changes it by 0.03 mm/s."]}, "run_times": {"this_property": ["r²SCAN single point with electric field gradients (12 atoms, 1,152 k-points): 11 s on 16 vCPUs (AMD EPYC).", "r²SCAN single point with electric field gradients (12 atoms, 540 k-points): 26 s on 4 vCPUs (AMD EPYC).", "Together these used 4.7 vCPU-minutes."]}}